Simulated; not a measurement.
{"formula": "Al2VO(BO3)2", "space_group": "R32", "property": "relaxed structure and formation energy", "method": {"name": "r²SCAN+U (U = 1 eV on V)", "program": "dft", "known_error": "On oxides and halides with a U in our tests, it missed measured formation enthalpies by 0.03 eV per atom and volumes by 1% on average. Its competing phases and elements may have used one too. Put on one zero, their energies agreed within 0.13 meV per atom in nine of ten, but about one magnetic run in fifty ended in another state."}, "notes": ["A learned potential took the relaxation's first steps, and DFT finished it. No distortion of lower symmetry was looked for, except any that an order of spins or orbitals brings, so the crystal may be unstable against one.", "The hull is built from a list of measured and predicted phases of these elements, in the same method. Most of those were relaxed by a learned potential and then loosely by DFT, which in a few left the potential's cell as it was.", "The energies of the metals with a U, and of O₂, F₂ and Cl₂, each have a shift that is fitted to measured formation enthalpies.", "A label such as O1 counts that element's sites, in the structure's order.", "The formation energy is relative to fcc Al, V's fitted energy, α-rhombohedral B and O₂'s fitted energy.", "Our list of phases has no other structure of this formula, so none was compared.", "Its gap is called direct or indirect in the zone of the magnetic cell, which is twice as large as the crystal's primitive cell and folds its bands.", "In our tests on oxides, the gap in r²SCAN with a U missed measured ones by 0.5 eV on average, and was about as often too wide as too narrow.", "r²SCAN+U can choose the wrong magnetic order, or give one to a crystal that really has none."], "structure": {"cell": {"a": 4.676, "c": 22.91}, "sites": [["Al", "6c", 0, 0, 0.4269], ["V", "3a", 0, 0, 0], ["B", "6c", 0, 0, 0.2704], ["O", "3b", 0, 0, 0.5], ["O", "18f", 0.0063, 0.7102, 0.2713]], "relaxed_in": "r²SCAN+U (U = 1 eV on V)", "before_relaxation": {"source": "a calculated one from the Open Quantum Materials Database", "space_group": "R32", "cell": {"a": 4.696, "c": 22.955}, "sites": [["Al", "6c", 0, 0, 0.4269], ["V", "3a", 0, 0, 0], ["B", "6c", 0, 0, 0.2701], ["O", "3b", 0, 0, 0.5], ["O", "18f", 0.007, 0.7104, 0.271]]}}, "values": {"formation_energy_eV_per_atom": -2.825, "energy_above_hull_meV_per_atom": 89, "band_gap_eV": 2.7, "gap_is_direct": true, "least_direct_gap_eV": 2.7, "density_g_per_cm3": 2.74, "volume_Å3_per_atom": 12.05, "magnetic_order": "antiferromagnetic", "kind_of_order_is_decided_in_this_method": true, "net_moment_μB_per_formula_unit": 0.0, "dimensions_of_bonding": 3, "is_polar": false, "nearest_neighbours_Å": {"B–O": 1.37, "Al–O": 1.68, "V–O": 2.2}, "neighbours": {"Al": "4 O (1 at 1.68 and 3 at 1.79 Å) [AlO₄ tetrahedron, angles 105 to 114°]", "V": "6 O at 2.20 Å [VO₆ trigonal prism]", "B": "3 O at 1.37 Å", "O1": "2 Al at 1.68 Å (180° apart)", "O2": "1 B at 1.37 Å, 1 Al at 1.79 Å (B–O–Al 123°) and 1 V at 2.20 Å"}, "shortest_distances_of_other_pairs_Å": {"Al–Al": 3.35, "Al–V": 3.45}, "lowest_mixture_of_other_formulas": [{"formula": "Al8O5(BO4)(BO3)3", "space_group": "C2/m", "share_of_atoms": 0.625, "formation_energy_eV_per_atom": -3.176}, {"formula": "VB2O4", "space_group": "C2/c", "share_of_atoms": 0.205, "formation_energy_eV_per_atom": -2.546, "structure_is_from": "OQMD"}, {"formula": "V3O2(BO3)", "space_group": "Pbam", "share_of_atoms": 0.162, "formation_energy_eV_per_atom": -2.472, "structure_is_from": "the Materials Project"}, {"formula": "B6O", "space_group": "R-3m", "share_of_atoms": 0.008, "formation_energy_eV_per_atom": -0.774, "structure_is_from": "the Materials Project"}], "energy_above_that_mixture_meV_per_atom": 89}, "notes_on_the_results": {"notes": ["Through its 4 O, Al shares corners with 1 Al (Al–O–Al 180°), 3 V and 3 B. Through its 6 O, V shares corners with 6 Al and 6 B. Through its 3 O, B shares corners with 3 Al and 3 V.", "Occupations of the d shells' natural orbitals, out of 1 for each spin, with U = 1 eV on V: V, majority 0.99, 0.98 × 2, 0.11 × 2 and minority 0.09 × 2, 0.03 × 3."]}, "run_times": {"relaxation_and_ground_state": ["The learned potential PET-OMat, first guess at the structure, which DFT may not use (12 atoms): 7 s on 4 vCPUs (Intel Xeon).", "r²SCAN+U single point, 7 runs (spin-polarised): from 9 s (12 atoms, 64 k-points) to 24 s (12 atoms, 256 k-points) on 4 vCPUs (AMD EPYC), summing to 97 s.", "r²SCAN+U single point, 2 runs (24 atoms, spin-polarised): 11 s (64 k-points, light settings) and 23 s (128 k-points) on 16 vCPUs (AMD EPYC).", "r²SCAN+U relaxation (12 atoms, 64 k-points, spin-polarised, 6 steps): 19 s on 4 vCPUs (AMD EPYC).", "r²SCAN+U single point (12 atoms, 64 k-points, light settings): 8 s on 4 vCPUs (AMD EPYC).", "r²SCAN+U single point with band energies, 2 runs (24 atoms, 128 k-points, spin-polarised): 27 s (bands at 21 k-points) and 35 s (bands at 85 k-points) on 16 vCPUs (AMD EPYC).", "Together these used 34 vCPU-minutes."]}}